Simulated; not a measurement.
{"subject": "Segregation of W to the coincidence interface of Cu(111) with β-Si3N4(0001)", "series": ["Guests at the coincidence interface of Cu(111) with β-Si3N4(0001), in which the guest changes", "W at the interfaces of Cu (fcc), in which the other material or the faces that meet changes"], "method": "Plane-wave PAW r²SCAN, at a cutoff of 510 eV, with no spin–orbit coupling, zero-point energy or entropy. The periodic cell has 116 sites and one guest for every 0.50 nm² of the interface, 7.6 Å from its images. Its size is fixed, and its second interface, whose atoms are held, is 14.0 Å away across the Cu. The learned potential PET-MAD proposed forms at the interface from 20 starts. r²SCAN relaxed 6 of those forms, mostly the likeliest to be lowest. The perfect crystal, in a cell of 108 sites, was searched likewise. The starts had the guest both on sites and in holes, and an atom that it replaces goes to the perfect crystal. A guest beside a vacancy wasn't tried, and a large one may lie lower there. Nor was it tried on the sites of the Si3N4 or inside that, where it may lie lower. Relaxations ran to 0.015 eV/Å, looser than the program's default, on 6 k-points with a Gaussian smearing of 0.25 eV. Each energy is a single point on 42 k-points, at a smearing of 0.15 eV, with a search for lower electronic states, extrapolated to no smearing. In those the program solves a few k-points and interpolates to the rest, which isn't its default, and the search's trials take a coarser mesh. The other cells' meshes are about as dense. The other methods are such single points on r²SCAN's lowest structures, scaled to their own volume of Cu: PBEsol (480 eV, lengths × 0.9964) and RPBE (480 eV, lengths × 1.0269). Neighbours are an element's atoms up to 1.25 times as far as its nearest. A segregation energy is a form's energy less that of the guest's lowest form in the perfect crystal, so a negative one means that the interface binds it. Whether the guest would dissolve or precipitate isn't tested.", "known_errors": "In our tests on 6 cases at interfaces, twice the area moved the lowest segregation energy by 0.04 eV on average (8% of the mean size, and at most 0.11 eV), and the change in the work of separation by 0.07 eV on average (8% of the mean size, and at most 0.18 eV). Harder searches on other potentials found a form over 0.05 eV lower, in the bulk or at the interface, in none of 20 random cases, and on the faces in 4 of 20. None of those tests had a compound wire or SiO2. ", "lab_check": "Too few measurements could be compared to pass or fail our segregation energies at interfaces. Against the only one, a loosely measured enthalpy at Al's interface with Al₂O₃, r²SCAN bound the guest too weakly, by 57% of the measured size.", "clean_interface": {"method": "r²SCAN", "surface_cells_of_wire_and_partner": [9, 1], "angle_between_their_shortest_lattice_vectors_deg": 0.0, "wire_strain_percent": 0, "partner_principal_strains_percent": [-0.3, -0.3], "wire_thickness_A": 14.0, "partner_thickness_A": 11.8, "wire_atoms_in_a_full_layer": 9, "wire_atoms_added_at_the_interface": -3, "wires_outer_layers": [{"atoms": 6, "spacing_from_the_partners_first_layer_A": 1.36}], "pairs_across_the_interface": {"Cu-N": {"shortest_A": 2.0, "within_2.44_A": {"pairs_per_nm2": 12.0, "mean_A": 2.01}}, "Cu-Si": {"shortest_A": 2.43, "within_2.92_A": {"pairs_per_nm2": 12.0, "mean_A": 2.51}}}, "work_of_separation_J_m2": 2.74, "parted_face": "The faces keep the interface's own arrangement or number of atoms, so they aren't both perfect.", "work_of_adhesion_against_a_perfect_face_J_m2": 2.17, "work_of_parting_one_layer_within_the_wire_J_m2": 2.68, "found_by": "learned potentials' searches over translations and the number of the wire's atoms, with the lowest forms relaxed in r²SCAN. The orientation and termination were chosen, and the interface was kept sharp."}, "in_the_perfect_crystal": [{"form": "in place of Cu", "r²SCAN": {"site_without_the_guest": {"neighbours": "12 Cu at a mean 2.53 Å", "Voronoi_volume_A3": 11.4}, "guest_to_neighbours_A": {"Cu": [2.57, 2.57, 2.57, 2.57, 2.57, 2.57, 2.57, 2.57, 2.57, 2.57, 2.57, 2.57]}, "guest_Voronoi_volume_A3": 12.0, "largest_move_of_the_host_A": 0.04, "guest_Bader_charge_e": 0.57, "guest_Hirshfeld_moment_muB": 0.0}, "PBEsol": {"guest_Hirshfeld_moment_muB": 0.0}, "RPBE": {"guest_Hirshfeld_moment_muB": 0.0}}], "at_the_interface": [{"form": "in place of Cu, 0.7 Å from the plane", "such_places_per_nm2": 6.02, "r²SCAN": {"site_without_the_guest": {"neighbours": "1 N at a mean 2.00 Å, 7 Cu at a mean 2.52 Å and 2 Si at a mean 2.69 Å", "Voronoi_volume_A3": 12.2}, "guest_to_neighbours_A": {"N": [1.96], "Cu": [2.49, 2.51, 2.55, 2.56, 2.57, 2.59, 2.6], "Si": [2.58, 2.85, 3.19]}, "guest_Voronoi_volume_A3": 12.6, "largest_move_of_the_host_A": 0.15, "guest_Bader_charge_e": 0.83, "guest_Hirshfeld_moment_muB": 0.0, "segregation_energy_eV": -0.59}, "PBEsol": {"guest_Hirshfeld_moment_muB": 0.0}, "RPBE": {"guest_Hirshfeld_moment_muB": 0.0}}, {"form": "in place of Cu, 2.7 Å from the plane", "such_places_per_nm2": 6.02, "r²SCAN": {"site_without_the_guest": {"neighbours": "11 Cu at a mean 2.53 Å", "Voronoi_volume_A3": 12.3}, "guest_to_neighbours_A": {"Cu": [2.44, 2.51, 2.52, 2.55, 2.57, 2.6, 2.6, 2.61, 2.62, 2.63, 2.65]}, "guest_Voronoi_volume_A3": 12.9, "largest_move_of_the_host_A": 0.18, "guest_Bader_charge_e": 0.58, "guest_Hirshfeld_moment_muB": 0.0, "segregation_energy_eV": -0.07}}, {"form": "in place of Cu, 2.7 Å from the plane (the tightest site)", "such_places_per_nm2": 6.02, "r²SCAN": {"site_without_the_guest": {"neighbours": "12 Cu at a mean 2.53 Å", "Voronoi_volume_A3": 11.4}, "guest_to_neighbours_A": {"Cu": [2.53, 2.53, 2.54, 2.54, 2.54, 2.55, 2.55, 2.56, 2.57, 2.58, 2.6, 2.6]}, "guest_Voronoi_volume_A3": 11.8, "largest_move_of_the_host_A": 0.12, "guest_Bader_charge_e": 0.54, "guest_Hirshfeld_moment_muB": 0.0, "segregation_energy_eV": 0.08}}, {"form": "in place of Cu, 0.7 Å from the plane", "such_places_per_nm2": 6.02, "r²SCAN": {"site_without_the_guest": {"neighbours": "1 N at a mean 2.01 Å, 7 Cu at a mean 2.57 Å and 3 Si at a mean 2.94 Å", "Voronoi_volume_A3": 12.8}, "guest_to_neighbours_A": {"N": [2.03], "Cu": [2.44, 2.54, 2.57, 2.58, 2.6, 2.67, 2.68], "Si": [2.64, 3.16, 3.28]}, "guest_Voronoi_volume_A3": 13.2, "largest_move_of_the_host_A": 0.16, "guest_Bader_charge_e": 0.86, "guest_Hirshfeld_moment_muB": 0.64, "segregation_energy_eV": 0.1}}, {"form": "in place of Cu, 2.8 Å from the plane (the roomiest site)", "such_places_per_nm2": 6.02, "r²SCAN": {"site_without_the_guest": {"neighbours": "10 Cu at a mean 2.51 Å", "Voronoi_volume_A3": 13.0}, "guest_to_neighbours_A": {"Cu": [2.51, 2.51, 2.52, 2.54, 2.57, 2.58, 2.61, 2.61, 2.69, 2.69, 3.12], "N": [3.39, 3.76], "Si": [3.41, 3.8]}, "guest_Voronoi_volume_A3": 13.9, "largest_move_of_the_host_A": 0.2, "guest_Bader_charge_e": 0.58, "guest_Hirshfeld_moment_muB": 0.55, "segregation_energy_eV": 0.47}}, {"form": "interstitial, 1.3 Å from the plane, towards the Si3N4", "such_places_per_nm2": 2.01, "r²SCAN": {"nearest_site_of_the_clean_cell_A": 2.44, "guest_to_neighbours_A": {"N": [2.36, 2.36, 2.36, 2.41, 2.41, 2.41], "Cu": [2.6, 2.6, 2.6], "Si": [2.76, 2.76, 2.76, 2.84, 2.84, 2.84]}, "guest_Voronoi_volume_A3": 12.5, "largest_move_of_the_host_A": 0.21, "guest_Bader_charge_e": 1.19, "guest_Hirshfeld_moment_muB": 0.0, "segregation_energy_eV": 1.21}}], "lowest_form": {"segregation_energy_eV": {"r²SCAN": -0.59, "PBEsol": -0.48, "RPBE": -0.67}, "agreement": "The methods agree on the sign. In r²SCAN, PBEsol and RPBE the interface binds the guest. They span 0.19 eV, or 28% of the largest."}, "cohesion": {"method": "The cell is parted between its two materials by 13 Å of vacuum, with a dipole correction, and relaxed. The change in the work of separation is the guest's energy on the faces less that in its lowest form at the interface (Rice and Wang's measure), so a positive one strengthens it and a negative one embrittles it. This is ideal brittle parting, with no plasticity, and it matters only as far as the guest gathers there. r²SCAN relaxed 5 of the potential's forms on the faces. Some places that would also draw an added Cu atom out of the perfect crystal aren't counted for an added guest. The two materials stay joined at the cell's second interface.", "lab_check": "This sort missed its lab check, of the sign of a guest's effect on adhesion. With the guest in the lowest form that counted on either face, r²SCAN (in some cases r²SCAN+rVV10) had the right sign in 12 of 13 cases where it lowers a measured adhesion, and in 6 of 11 where it raises one (3 of 11 before we found values on oxides' faces unsound, and stopped counting them). With the guest kept on the wire's face those were 9 of 13 and 9 of 11. Most of the measurements are loose, and a bare face can be far more reactive than a real one.", "doubts": ["Some of these results are doubtful; see the notes after them."], "with_the_guest_on_the_face_of_the_wire": {"form": "in place of Cu, 1.9 Å beneath the outermost plane of the face of Cu", "r²SCAN": {"site_without_the_guest": {"neighbours": "12 Cu at a mean 2.51 Å", "Voronoi_volume_A3": 11.2}, "guest_to_neighbours_A": {"Cu": [2.48, 2.48, 2.52, 2.55, 2.55, 2.55, 2.56, 2.56, 2.56, 2.61, 2.62, 2.62]}, "guest_Voronoi_volume_A3": 11.8, "largest_move_of_the_host_A": 0.18, "guest_Bader_charge_e": 0.58, "guest_Hirshfeld_moment_muB": 0.0, "change_in_work_function_eV": -0.06, "segregation_energy_eV": 0.04}, "PBEsol": {"guest_Hirshfeld_moment_muB": 0.0}, "RPBE": {"guest_Hirshfeld_moment_muB": 0.0}, "change_in_work_of_separation_eV_per_guest": {"r²SCAN": 0.64, "PBEsol": 0.51, "RPBE": 0.7}}, "with_the_guest_on_the_face_of_the_other_material": {"form": "added, 0.6 Å beyond the outermost plane of the face of Si3N4", "r²SCAN": {"guest_to_neighbours_A": {"N": [1.74]}, "largest_move_of_the_host_A": 1.27, "guest_Bader_charge_e": 1.1, "guest_Hirshfeld_moment_muB": 1.89, "change_in_work_function_eV": -1.19}, "PBEsol": {"guest_Hirshfeld_moment_muB": 1.8}, "RPBE": {"guest_Hirshfeld_moment_muB": 1.92}}, "notes_on_the_results": {"doubts": ["Relaxed again without the guest, the host of the form on the Si3N4 ends in another form, 0.19 eV below the clean parted cell in r²SCAN. The guest's energies there count from that host. If it takes that form only once the guest has gone, they're too high by as much.", "The clean Cu parts more easily within itself, so this isn't where the joint would break, and its own atoms may also gain by staying on the other face.", "So its faces are metastable, and the value of a guest that disturbs them is unsure by up to about 0.7 eV.", "The bare Si3N4 is rough and soft. "]}}, "structure": {"about": "The lowest form at the interface, relaxed in r²SCAN, in Å, from the guest outwards. The interface is normal to z.", "cell": [[7.585, 0.0, 0.0], [-3.792, 6.569, 0.0], [0.0, 0.0, 25.863]], "atoms": "W 0.00 0.00 0.00; N -0.10 1.25 1.51; Cu -1.26 0.76 -2.00; Cu 2.50 0.15 0.05; Cu 0.03 -1.52 -2.04; Cu 1.30 0.76 -2.07; Cu -2.57 -0.08 0.03; Si -1.13 -1.84 1.41; Cu 1.40 -2.17 0.06; Cu -1.15 2.33 0.04; Si 1.59 1.89 1.43; Si -0.96 0.73 2.95; N -1.12 -0.98 2.96; N 0.20 -2.96 1.48; Cu -2.46 -1.47 -2.03; Cu 2.58 -1.45 -1.95; Cu 0.04 2.94 -2.03; N 2.29 1.38 2.93; N 3.72 -0.62 1.45; N -2.53 1.41 2.83; Cu -1.22 -0.73 -4.07; Cu -3.76 0.76 -2.02; Cu -2.49 2.92 -2.02; Cu 0.02 1.45 -4.09; Cu 1.30 -0.74 -4.08; Si 3.44 -2.35 1.41; Cu -3.81 2.25 0.02; N -0.11 1.18 4.38; N 2.66 -2.76 2.93; Si -3.90 0.35 2.89; Si -1.12 -1.95 4.38; Si 1.48 1.88 4.38; Cu -2.50 1.46 -4.11; Cu 0.04 -2.94 -4.12; Cu 2.57 1.46 -4.11; Si -2.72 3.13 2.90; N 0.28 -2.96 4.38; Cu 3.82 -0.74 -4.05; Cu 2.56 -2.92 -4.07; N 3.67 -0.57 4.36; Si -0.92 0.72 5.84; N -1.10 -1.00 5.84; N 5.09 -2.97 1.30; Si 3.49 -2.29 4.37; Cu 0.04 -0.02 -6.13; Cu -5.02 2.92 -2.06; N 2.29 1.39 5.83; N -2.51 1.40 5.81; Cu -2.49 -0.03 -6.14; Cu -1.24 -2.20 -6.13; Cu -1.22 2.18 -6.15; Cu 1.29 2.18 -6.14; Cu 2.56 -0.02 -6.13; Cu 1.30 -2.21 -6.13; N 2.67 -2.74 5.83; Si -3.89 0.37 5.82; Si -2.70 3.12 5.82; Cu 5.09 -2.93 -4.07; N 5.08 -2.98 4.34; N -0.09 1.17 7.28; Cu -3.76 2.17 -6.18; Cu 3.83 -2.21 -6.13; Si -1.12 -1.95 7.29; Si 1.49 1.88 7.29; N 0.29 -2.96 7.28; N 3.67 -0.57 7.27; Cu 0.03 -1.49 -8.17; Cu -1.22 0.70 -8.19; Cu 1.30 0.71 -8.18; Si 3.50 -2.29 7.29; Cu 2.57 -1.50 -8.17; Cu -2.49 -1.51 -8.22; Cu 0.05 2.90 -8.22; Si -0.92 0.72 8.73; N -1.10 -1.00 8.74; Cu -3.76 0.68 -8.19; Cu -2.50 2.90 -8.20; N 2.30 1.39 8.74; N -2.50 1.41 8.75; N 5.08 -2.98 7.29; N 2.68 -2.74 8.74; Si -3.89 0.38 8.72; Si -2.69 3.12 8.72; Cu -5.04 2.90 -8.23; N -0.08 1.19 10.16; Cu 1.30 -0.77 -10.19; Cu 0.08 1.44 -10.23; Cu -1.24 -0.78 -10.24; Si -1.12 -1.94 10.22; Si 1.50 1.88 10.22; N 0.28 -2.96 10.16; Cu -2.50 1.42 -10.21; Cu 0.00 -2.93 -10.23; Cu 2.56 1.43 -10.25; N 3.69 -0.58 10.16; Cu 3.82 -0.82 -10.23; Cu 2.58 -2.96 -10.25; Si 3.50 -2.30 10.22; Si -0.88 0.70 11.61; N -1.10 -0.99 11.65; N 5.09 -2.97 10.25; N 2.31 1.39 11.65; N -2.50 1.41 11.61; Cu 5.09 -2.96 -10.52; Cu 0.08 -0.02 -12.20; Si -3.92 0.36 11.61; N 2.67 -2.75 11.65; Si -2.69 3.16 11.61; Cu -1.13 2.08 -12.22; Cu 1.24 -2.22 -12.20; Cu 2.56 -0.11 -12.20; Cu -2.60 -0.11 -12.22; Cu -1.20 -2.15 -12.58; Cu 1.36 2.07 -12.58; Cu -3.76 2.25 -12.22; Cu 3.73 -2.26 -12.58"}, "run_times": ["relaxations with the learned potential PET-MAD, which propose the guest's sites, 3 runs (108 to 116 atoms): 102 to 201 s each on 16 vCPUs (AMD EPYC, Intel Xeon).", "r²SCAN relaxation, 15 runs (108 to 116 atoms): 95 to 2,193 s each on 8 vCPUs (AMD EPYC, Intel Xeon).", "r²SCAN single point, with a search for lower electronic states, in the DFT code, 3 runs (108 to 116 atoms): 29 to 62 s each on one H200.", "r²SCAN single point, with a search for lower electronic states, in the DFT code, 7 runs (108 to 117 atoms): 376 to 1,106 s each on 16 vCPUs (AMD EPYC, Intel Xeon).", "PBEsol stresses of the perfect crystal, for its lattice, in the DFT code (1 atoms): 4 s on 16 vCPUs (AMD EPYC).", "PBEsol single point, with a search for lower electronic states, in the DFT code, 2 runs (108 to 116 atoms): 392 to 889 s each on 16 vCPUs (Intel Xeon).", "PBEsol single point, with a search for lower electronic states, in the DFT code, 2 runs (108 to 116 atoms): 22 to 25 s each on one H200.", "RPBE stresses of the perfect crystal, for its lattice, in the DFT code (1 atoms): 5 s on 16 vCPUs (AMD EPYC).", "RPBE single point, with a search for lower electronic states, in the DFT code, 2 runs (108 to 116 atoms): 599 to 699 s each on 16 vCPUs (Intel Xeon).", "RPBE single point, with a search for lower electronic states, in the DFT code, 5 runs (108 to 117 atoms): 30 to 37 s each on one H100.", "r²SCAN relaxation, in which at least one calculation stopped for want of memory: 1,087 s on 8 vCPUs (AMD EPYC).", "r²SCAN relaxation, 5 runs (116 to 117 atoms): 414 to 1,892 s each on 16 vCPUs (AMD EPYC, Intel Xeon).", "RPBE single point, with a search for lower electronic states, in the DFT code, 2 runs (116 atoms): 24 to 31 s each on one H200.", "r²SCAN relaxation (117 atoms): 30 s on one H100.", "r²SCAN single point, with a search for lower electronic states, in the DFT code, 4 runs (116 to 117 atoms): 40 to 49 s each on one H100.", "PBEsol single point, with a search for lower electronic states, in the DFT code, 5 runs (116 to 117 atoms): 30 to 34 s each on one H100."]}